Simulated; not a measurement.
{"formula": "NiMnTe2", "space_group": "P2_1/c", "property": "one free layer's structure and bands, and the energy to peel it off the crystal", "method": {"name": "r²SCAN+rVV10", "program": "dft", "known_error": "Layers with moments or a Hubbard U are all but untested against measurement, and in our tests of r²SCAN+rVV10 on others its exfoliation energies lay within the wide scatter of measurements for three crystals and 35% under the one measurement for a fourth, and of gapless layers only graphene has been compared, whose work function it put 0.3 eV too low."}, "notes": ["The layer's values leave out spin–orbit coupling.", "The free layer keeps the order of spins that it has within the crystal, and no other was tried.", "r²SCAN can give a metal moments that the real one lacks, so the layer's may be false, and so may the bands that it has with them.", "The shortest contact between the crystal's layers is Te–Te.", "The layer was relaxed with about 14 Å of vacuum between its images, keeping its symmetry, and wasn't tested for distortions or unstable vibrations. Its cell is converged to about 0.3% by its stress, with any steps made between relaxations in fixed cells.", "The space group and the ground state are the bulk crystal's, as are the sizes of the errors in the later notes, though their warnings about the method hold for the layer too.", "The remaining notes are on the crystal's structure and ground state.", "r²SCAN+rVV10 can give a metal moments that are too large, or that the real one lacks, and can choose the wrong order."], "values": {"exfoliation_energy_meV_per_Å2": 23.5, "exfoliation_energy_meV_per_atom": 74, "layer_band_gap_eV": 0.0, "layer_states_at_fermi_level_per_eV_per_atom": 0.38, "layer_work_function_eV": 4.64, "layer_magnetic_order": "ferrimagnetic", "layer_net_moment_μB_per_formula_unit": 3.12, "layer_thickness_between_outermost_nuclei_Å": 4.39, "layer_strain_when_freed_percent": {"least": -0.3, "greatest": 0.0}, "layer_spacing_in_the_crystal_Å": 7.16, "shortest_contact_between_layers_Å": 3.92}, "structure": {"free_layer": {"layer_group_in_its_standard_setting": "p2_1/b11", "cell": {"a": 6.313, "b": 7.956, "gamma": 90.0}, "columns": ["element", "x", "y", "height_Å", "moment_within_its_sphere_μB"], "atoms": [["Ni", 0.1474, 0.4934, -0.826, -0.39], ["Ni", 0.3526, 0.9933, -0.826, -0.39], ["Ni", 0.6473, 0.0066, 0.826, -0.39], ["Ni", 0.8527, 0.5067, 0.826, -0.39], ["Mn", 0.5265, 0.7028, -0.175, 3.83], ["Mn", 0.9735, 0.2028, -0.175, 3.83], ["Mn", 0.0265, 0.7972, 0.175, 3.83], ["Mn", 0.4735, 0.2972, 0.175, 3.83], ["Te", 0.241, 0.745, -2.193, -0.13], ["Te", 0.259, 0.245, -2.193, -0.13], ["Te", 0.745, 0.9598, -1.583, -0.1], ["Te", 0.755, 0.4598, -1.583, -0.1], ["Te", 0.245, 0.5402, 1.583, -0.1], ["Te", 0.255, 0.0402, 1.583, -0.1], ["Te", 0.741, 0.755, 2.193, -0.13], ["Te", 0.759, 0.255, 2.193, -0.13]], "relaxed_in": "r²SCAN+rVV10"}, "bulk_crystal": {"cell": {"a": 8.045, "b": 6.313, "c": 7.984, "beta": 117.17}, "sites": [["Ni", "4e", 0.1186, 0.1461, 0.0618], ["Mn", "4e", 0.0229, 0.5274, 0.8067], ["Te", "4e", 0.2175, 0.746, 0.6383], ["Te", "4e", 0.3089, 0.2441, 0.8982]], "relaxed_in": "r²SCAN+rVV10", "starting_structure": "a calculated one from the Alexandria database"}}, "ground_state": {"method": "r²SCAN+rVV10", "program": "dft", "energy_above_hull_meV_per_atom": 58, "magnetic_order": "ferrimagnetic"}, "run_times": {"this_property": ["r²SCAN+rVV10 single point, 11 runs (16 atoms, spin-polarised): from 29 s (63 k-points, cell with vacuum) to 2.3 min (630 k-points) on 16 vCPUs (AMD EPYC), summing to 14 min.", "r²SCAN+rVV10 relaxation in a fixed cell, 4 runs (16 atoms, 63 k-points, spin-polarised, cell with vacuum, 4 steps): 40 to 50 s each on 16 vCPUs (AMD EPYC), summing to 3.0 min.", "r²SCAN+rVV10 single point with band energies (16 atoms, 63 k-points, bands at 108 k-points, spin-polarised, cell with vacuum): 2.3 min on 16 vCPUs (AMD EPYC).", "Together these used 5.2 vCPU-hours."]}}